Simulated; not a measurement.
{"formula": "CdNpF6", "space_group": "Fm-3m", "property": "orbital make-up of the electronic states", "method": {"name": "r²SCAN+U (U = 1 eV on Np), with Löwdin's projections of the states", "program": "dft", "known_error": "We haven't tested it with a U on an f shell, and without a U another choice of orbitals often changes a share by 10 to 60% of itself, and typically moves a centre by 0.1 eV, or by 0.3 for an early metal's d and 0.7 for a metal's p."}, "notes": ["The DFT code projects the states on free atoms' orbitals, made orthogonal by Löwdin's method, and our own script averages over energy, so counts and shares are approximate.", "A shell's centre is the mean energy of the middle 80% of its filled states, over all its element's atoms, and its marks are the means around their 10% and 90% points. Its count includes its share of the bonds, so a formally empty shell has one too.", "What a shell has below the lowest energy that is counted, as in the 2s bands of N, O and F, is left out, so its count can be short.", "In our tests against measurement (in arXiv:1505.05245 and arXiv:2007.11150), r²SCAN put the d states of Zn and Cd 1.6 to 3.2 eV too high.", "Energies are from the valence-band top, and states are counted down to −12 eV, or −17 for Cd 4d. A shell may have gaps between its marks, so its centre is a mean and needn't be a level. Weight in a distant band can pull a mark far out, and the centre too.", "The U lowers the filled states of the shell that it acts on and raises the empty ones, so these figures depend on its size.", "In reality the 5f states of Np are much changed by spin–orbit coupling and by correlation, which are left out, so their figures are only a rough guide.", "The shares of the highest filled and the lowest empty state are means over any states that are degenerate with them. Those within 0.3 eV can differ, since a flatter band nearby can outweigh that state.", "The rest of the states lies in shells that aren't named, such as most elements' outer s, or in no orbital, as between the atoms. Most metals' empty p shells aren't projected on, so their neighbours' counts and shares take in part of that weight.", "The d shell of Np is wide enough to take in part of the neighbours' states, so its weight in the filled states can be too high.", "The remaining notes are on the crystal's structure and ground state.", "The ground state's moments on neptunium are the spins alone, without the orbital moments that spin–orbit coupling brings. The real moments on neptunium, and their order, may be quite different, or they may vanish.", "With spin–orbit coupling a gap in r²SCAN+U is usually too narrow, so it needn't be nearer the real one than the gap without.", "r²SCAN+U can choose the wrong magnetic order, or give one to a crystal that really has none."], "caution": "The crystal's structure or ground state is in some doubt; see the notes after the results.", "values": {"filled_shells": {"Cd 4d": {"electrons_per_atom": 9.9, "centre_eV": -6.26, "lower_mark_eV": -7.0, "upper_mark_eV": -3.5}, "Np 6d": {"electrons_per_atom": 1.1, "centre_eV": -4.06, "lower_mark_eV": -5.7, "upper_mark_eV": -3.5}, "Np 5f": {"electrons_per_atom": 3.6, "centre_eV": -0.72, "lower_mark_eV": -3.6, "upper_mark_eV": 0.0}, "F 2p": {"electrons_per_atom": 5.5, "centre_eV": -3.52, "lower_mark_eV": -5.3, "upper_mark_eV": -2.7}}, "shares_within_0.3_eV_of_the_valence_band_top_percent": {"Np 5f": 87, "F 2p": 12, "the rest": 1}, "shares_within_0.3_eV_of_the_conduction_band_bottom_percent": {"Np 5f": 92, "F 2p": 5, "the rest": 3}, "shares_of_the_highest_filled_state_percent": {"Np 5f": 86, "F 2p": 13, "the rest": 1}, "shares_of_the_lowest_empty_state_percent": {"Np 5f": 88, "F 2p": 3, "the rest": 8}, "other_spins_edge_below_the_valence_band_top_eV": 2.04, "other_spins_edge_above_the_conduction_band_bottom_eV": 0.41, "top_and_bottom_have_opposite_spins": false}, "structure": {"cell": {"a": 8.781}, "sites": [["Cd", "4a", 0, 0, 0], ["Np", "4b", 0.5, 0.5, 0.5], ["F", "24e", 0.2527, 0, 0]], "relaxed_in": "r²SCAN+U (U = 1 eV on Np)", "starting_structure": "a calculated one, made by putting other elements into a structure from the Materials Project or the Crystallography Open Database and relaxing it with the learned potential PET-OMat"}, "ground_state": {"method": "r²SCAN+U", "program": "dft", "energy_above_hull_meV_per_atom": 61, "magnetic_order": "ferromagnetic", "kind_of_order_is_decided_in_this_method": false}, "notes_on_the_results": {"notes": ["The remaining notes are on the crystal's structure and ground state.", "The magnetic order is undecided, since the lowest states are too close to rank with confidence.", "The gap depends on the order: in r²SCAN+U and on the same k-points, another state, with opposed spins and no net moment, has a gap that is 0.10 eV wider.", "The electrons with a U may settle in several states, and this is the lowest that a search found in this cell."]}, "run_times": {"this_property": ["r²SCAN+U single point with density of states (8 atoms, 5×5×5 k-mesh, 11×11×11 k-mesh for the density of states, spin-polarised): 8 s on 16 vCPUs (AMD EPYC)."]}}